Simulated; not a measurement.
{"formula": "NiAuS2", "space_group": "P6_3/mmc", "property": "optical response and colour of a metal", "method": {"name": "r²SCAN", "program": "dft", "known_error": "In our tests on 21 metals, its reflectance near 633 nm missed the measured one by 4 percentage points in the median, but by 19 to 28 in copper, TiN and AuAl₂, and in an earlier test by 38 in VN."}, "notes": ["The spectrum is that of independent particles, without local fields or spin–orbit coupling. The free electrons' damping isn't calculated, but taken as 0.1 eV. The transitions between bands are smeared by 0.1 eV, and their lifetimes, which would smooth peaks and dips, are left out.", "A reflectance is a flat surface's at normal incidence, and the colour is that of its mirror reflection in daylight. They and ε are means over polarisations. The film is free-standing and has that mean ε, and the sunlight is AM1.5G. The sphere is far smaller than the wavelength, and a value for a range is a mean over photon energy. The dip is the lowest clear local minimum from 390 to 750 nm, and its place is only rough.", "r²SCAN puts the filled d bands of Au too high, so any transitions from them begin too low, in a true metal by some tenths of an eV. These are the figures of the magnetic order that is given, and can change much with that order. The plasma energy and colour can be far off if the moments are false.", "The lowest plasmon is taken as the first energy at which ε₁ rises through zero with an ε₂ under 2, or under 5 if that zero is sharp. The strongest peak of energy loss can lie far higher. Over 8 eV ε₁ often grazes zero, so the plasmon can be many eV wide, and another zero could have counted. Its energy hasn't been tested against measurement.", "The remaining notes are on the crystal's structure and ground state.", "Without a U, r²SCAN can turn an insulating sulfide or selenide with moments into a metal, as r²SCAN did GaV₄S₈ in our tests, though most such metals had no gap in HSE06 either.", "r²SCAN can give a metal moments that are too large, or that the real one lacks, and can choose the wrong order."], "caution": "The crystal's structure or ground state is in some doubt; see the notes after the results.", "structure": {"cell": {"a": 3.407, "c": 13.977}, "sites": [["Ni", "2a", 0, 0, 0], ["Au", "2c", "1/3", "2/3", 0.25], ["S", "4f", "1/3", "2/3", 0.0856]], "relaxed_in": "r²SCAN", "starting_structure": "a calculated one from the Alexandria database"}, "values": {"unscreened_plasma_energy_of_free_electrons_eV": 2.43, "least_unscreened_plasma_energy_over_polarisations_eV": 0.81, "polarisation_of_plasmon_and_onset": "across c", "lowest_plasmon_eV": 19.65, "interband_onset_eV": null, "reflectance_percent": {"450 nm": 38, "550 nm": 43, "633 nm": 34, "650 nm": 34}, "permittivity_at_633_nm": {"ε1": 7.8, "ε2": 8.7}, "dip_in_reflectance": {"wavelength_nm": 630, "reflectance_percent": 34}, "interband_ε2": {"0.5 eV": 12, "0.75 eV": 4.5, "1 eV": 11, "1.25 eV": 30, "1.5 eV": 9.6, "2 eV": 8.7, "3 eV": 9.0, "5 eV": 11}, "colour_CIELAB": {"L*": 70, "a*": -8, "b*": 3, "C*": 9}, "sunlight_absorbed_by_an_opaque_piece_percent": 57, "daylight_through_a_10_nm_film_percent": 34, "width_of_hyperbolic_range_eV": 0.41, "absorption_of_a_small_sphere_in_water_um2_per_um3": {"400 to 700 nm": 15, "700 to 1350 nm": 6.9}, "mean_interband_ε2_from_800_to_2500_nm": 14}, "ground_state": {"method": "r²SCAN", "program": "dft", "energy_above_hull_meV_per_atom": 0, "magnetic_order": "antiferromagnetic"}, "notes_on_the_results": {"notes": ["The free electrons' plasma energy is 2.43 eV (2.9 across c and 0.8 along c). The plasmon is given for light polarised across c, where the crystal conducts best. That polarisation's ε₁ first rises through zero at 0.90 eV, but with an ε₂ of 6.5 that is too damped to count as a plasmon. The lowest zero that is sharp, or has little loss, is the plasmon at 19.65 eV.", "Up to 8 eV, the mean ε₂ of the transitions between bands has local peaks of 34 at 1.2 eV, 15 at 2.3 eV and 11 at 5.0 eV. For light polarised across c, the ε₂ of the transitions between bands is already over 1 at 0.3 eV, the lowest energy that is looked at, so no onset is given. A clear window, in which it stays under 1 just above the plasmon, is looked for only where the plasmon lies under 5 eV.", "At 633 nm, depending on the polarisation, it reflects 36% across c and 30% along c, a contrast of 6 points.", "Between 0.5 and 5 eV, a small sphere of it in water absorbs with its most prominent peak at 4.40 eV, where its cross-section for each volume is 47 μm² per μm³ and ε is 0.20 + 5.4i for the polarisation that absorbs most. The sphere's plasmon needs ε₁ near −3.5 and a small ε₂.", "From 0.3 eV, the lowest energy that is looked at, to 0.71 eV the crystal is hyperbolic: ε₁ is negative for one polarisation and positive for another, and in both larger in size than ε₂. The loss matters least at 0.56 eV, where ε is −24 + 17i across c and 30 + 0.87i along c. Its upper end is set by the negative ε₁, and just beyond it ε is −8.7 + 8.9i across c.", "The remaining notes are on the crystal's structure and ground state.", "The Ni ions lie on a symmetry axis and, by a rough count from the net moment, may have their d level partly filled, and no run started from a Jahn–Teller distortion that alternates from ion to ion. So r²SCAN could have missed a gap that needs such a distortion, or an order of the orbitals or charges."]}, "run_times": {"this_property": ["r²SCAN single point with independent-particle optics (8 atoms, 900 k-points, 102 bands, k·p interpolation between the k-points, spin-polarised): 68 s on 16 vCPUs (Intel Xeon)."]}}